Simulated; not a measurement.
{"film": "MoSi2", "face": "tetragonal MoSi₂(110)", "precursor": "Mo(PF3)6", "co_reactants": ["SiH4"], "about": "A calculated cycle of thermal atomic layer deposition (ALD), in growth on one face of the film itself, so it says nothing of nucleation on another material. Its values are calculated, and use a measurement only where they say so. The precursor and the process may never have been tried, and volatility wasn't calculated. * marks an adsorbed species, (g) a gas and (s) a solid. Formulas show which atoms are joined, and no multiple bonds.", "caveat": "In rev-vdW-DF2's tests of this slab with Cl, CO and an adatom, a finer k-mesh than the energies' moved an energy of adsorption by up to 0.005 eV (0.2%), a wider cell (where the site was the same) by 0.007 eV (0.3%), and more held layers by 0.04 eV (2.1%), where the percentages are of those energies' mean size. The film is taken to be this form of the crystal, though it may grow in another, or be amorphous.", "series": ["Thermal ALD on tetragonal MoSi₂(110) with SiH4, in which the metal's precursor changes", "Thermal ALD on tetragonal MoSi₂(110) from Mo(PF3)6, in which the co-reactant changes", "Thermal ALD from Mo(PF3)6 and SiH4, in which the film or its face changes"], "conditions": "Mo(PF3)6 at 10 Pa for 2 s, then SiH4 at 100 Pa for 10 s, each followed by 5 s in vacuum.", "method": {"slab": "The slab was cut from the crystal at rev-vdW-DF2's lattice (a = 3.215, c = 7.867 Å), and is 6.8 Å thick, with its lowest 50% of atoms held and Mo and Si outermost. In rev-vdW-DF2 its surface energy is 8% above that of the lowest face that was tried, (112), at chemical potentials midway between those of the film's equilibria with its two neighbouring solids.", "dft": "Plane-wave PAW DFT in our DFT code. Each adsorbed fragment and each step was calculated alone on a slab about 11 to 14 Å wide. Learned potentials proposed poses and paths, and rev-vdW-DF2 gave the structures and the adsorbates' harmonic vibrations. r²SCAN+rVV10, optB88-vdW and RPBE are single points on those. optB88-vdW is close kin to rev-vdW-DF2, so their agreement shows little. RPBE has no dispersion, and can leave a molecule unbound on those structures, which acts as a false barrier to its landing, so its kinetics means little for bulky precursors.", "network": "The steps were listed by rule: the loss of each ligand, the scissions of small fragments, chosen transfers of H and of ligands, and the ways to volatile products. A step outside that list may be faster. A metal complex or silane that any of our cycles doses is taken only in the pose in which it lands, even where a step makes it on the face. Some have a form that is lower by 0.2 to about 2 eV, so such a step can be far too slow.", "rates": "Harmonic transition-state theory, on the adsorbates' own modes less a saddle's lowest, with those under 50 cm⁻¹ raised to that, and ideal gases with their full entropy. There's no tunnelling, and equivalent paths count once. Diffusion and a molecule's landing in its adsorbed state are assumed to have no barrier. An atom joins or leaves a solid, with no barrier, as a bare adatom. On a flat face a lone one usually lies well above the solid, so the last ligand may leave more easily at a real step or island. A metal atom can also do so with one of the face's O, as at a kink, and in a further run with one halogen. Either can give etching, which may or may not be real. Where DFT's layers of a compound film's own elements, or of Al or Zn, gather into islands, atoms also pass straight between those and the solids, which can speed etching as well as growth, though a step's values are a lone adatom's. Other atoms first have to leave theirs.", "simulation": "Our own mean-field rate equations, with 15 sites a nm² and nothing fitted to measurements, ran from the clean face for up to 100 cycles. Residues can go on building up for thousands, so even a growth that isn't marked as still changing may later fall, or stop. By-products never return, one with a metal, Si or B but no C or H leaves no faster than its vapour pressure in that functional allows (where it isn't also a reactant, and the calculated solids and 100 Pa of O2 can make it up; RPBE's is often many powers of ten above the others', and can give false etching), and the face keeps its structure. In a cycle, residues stay on top and block the face, and a solid that their chemical potentials favour is only noted. The precursor was also run by itself, on the steps that all its cycles on this face share, and once more with its metal's carbides, nitrides, oxides and phosphides free to grow and one atomic layer of the film within reach. Any carbon of its own can also become graphite, with no barrier, in a third such run, and in no other. In those three its own O, and its N except on a nitride, are crowded as its other fragments are. No other solid has a surface of its own, so the model can miss the growth of an oxide that ends a real window. The cycles ended sooner only where they repeated exactly, or were very slow to integrate. Any others are marked as still changing if their deposit varied by over 5% plus 0.005 atoms a nm² in the last 30, unless they swing. A swing's mean can depend on the time steps. The metal and each calculated compound of the film's two elements can grow, with no barrier to nucleation or to mixing, though a bare metal atom reaches a compound only through its pure solid, and one atomic layer of the earlier film can react in each cycle, or in the whole of a reactant's run by itself. Many windows rest on that depth. Si or B that nothing takes up stays adsorbed, so its dose limits itself by assumption. Bare foreign adatoms that are under 1e-20 a site name no solid, unless the face also holds islands of them, or bare carbon chains.", "crowding": "A fragment's binding weakens as in DFT's layers of it, or of one with the same two or more atoms other than H, and steeply beyond the densest, which a small cell can make too sharp for a large ligand. Any other, and NH3, is raised by the layer's spreading pressure times its van der Waals footprint, and if it's volatile by at most its binding. Any attraction in DFT's layers is left out, unless single atoms gather into islands. A gas with a calculated vapour pressure counts as volatile above 1e-4 Pa, a sharp switch that can itself start or stop the growth. Only this cycle's own layers lend their curves, so another cycle on this face may crowd the same fragment differently. A molecule that may lie on top of the layer takes almost no room, so one that evaporates slowly can pile up past a layer. A metal complex's saddle is raised as its reactants are, and any other by the mean of its two sides. There are no hydrogen bonds between unlike species, so NH3 and H2O are hindered too much. In 5678 of our rev-vdW-DF2 calculations of a fragment or a saddle in a layer of another, made after this rule was chosen, the mean rise was 0.52 eV, and 0.80 eV by this rule, whose mean error was 0.50 eV (77% of the rises' mean size). 40% of those layers were of O, CO, Cl or F, and 75% on pure metals. A full layer can jam, since a step's products need their whole size in it, which can give a false lack of growth. Growth can be very sensitive to those sizes: making one residue 7% smaller cut one cycle's a hundredfold, and giving fragments that differ only in H their own sizes, in place of one, moved some onsets by over 200 K, in several functionals alike. The model also assumes that H crowds only H, that bare metal atoms crowd only each other, that a co-reactant's own O, N, halogen, Si, B, Al or Zn species crowd only each other (but for O beside a halide or oxide precursor), and that all the rest crowd each other. In DFT's layers those groups do crowd each other. The assumption stands in for a real layer's defects and for reactions on top of it, so the groups' amounts can add up to more than a real face holds. One further run has a single group."}, "checks_against_measurements": ["This model missed our pass mark against published processes (70% of each outcome right, and temperatures within 50 K, better than guessing their median and 75% in order). So did an earlier version, whose cases guided its changes. It ran at its own doses, on flat faces, and is fitted to no case, but wasn't built blind to any. Growth counted, self-limited or not, at any temperature that the paper tried, unless one foreign solid stayed favoured. The figures are rev-vdW-DF2's. Its new cases are too few for a pass. Of 6 processes that grew the metal, it grew it in 3, but all of those are just old cases with one more dose. In 6 that grew an oxide or a nitride, it grew no metal, but nothing else either. For 7 precursors, its temperatures of decomposition were a mean 219 K from the published ones (42% of the absolute temperature; +162 K with its sign), or 120 K (23%; +40 K) if their carbon can become graphite, against 85 K for guessing their median. Many of the published ones are only upper bounds, and one is disputed. On the old cases, which are no test of the changes, it grew the metal in 19 of the 24 that did (RPBE in 4, and rev-vdW-DF2 in 2 if every adsorbate crowds every other), and wrongly in 3 of the 11 that didn't. It was off by 78 K (16%; +58 K) in 18 lowest reported temperatures of growth, against 47 K for guessing, and by 267 K (50%; +255 K) in 8 of decomposition, or 126 K (24%; +37 K) with graphite, against 86 K. Temperatures outside 50 to 650 °C count as those ends, and without graphite 9 of the 15 precursors didn't decompose below 650 °C. Most of the processes that grew the metal burn the ligands of Ru, Rh or Ir, and none confirms the model's growth from a chloride, or of a silicide or an aluminide.", "The model also missed our pass mark on published processes for Co, Cu, Ni, Pt, W and four nitrides, with no silicide or aluminide among them. They were listed beforehand, but the model was then changed after runs on closely related cycles, and a few weren't calculated. In rev-vdW-DF2 it grew the metal in 13 of 15 that did (7 if every adsorbate crowds every other, and 4 in RPBE), though two of those were only a Cu precursor's own decomposition. The count stayed at 13 until more of nitrogen's steps were added, which made it 14, but that came after these results had been seen, so the gain is no test. It grew the metal in just 2 of 12 more that had been set aside as poorer tests. It grew a conducting nitride in 2 of 10 that did, and only from 450 °C. Of 28 that gave an oxide, another nitride or nothing, it wrongly grew the conductor in 11 (4 with that crowding), and nothing in 14. With O₂ or O₃ as the only co-reactant, all 12 processes of Co, Cu, Ni and W really gave oxides, but it gave the metal in 7. It was off by a mean 122 K (23% of the absolute temperature; +89 K with its sign) in 11 lowest reported temperatures of growth, most of all on the nitrides, against 79 K for guessing their median. In 11 temperatures of decomposition, many only bounds and none on Cu or Ni, it was off by 264 K (51%; +264 K), or 135 K (26%; +84 K) with graphite, against 66 K. Those figures count as 650 °C the 2 that didn't grow below that, and the 7 that didn't decompose (1 with graphite).", "Against the tabulated enthalpies of 26 whole reactions of 12 precursors (halides, carbonyls and RuO₄), for each molecule of precursor, the mean absolute error was 1.57 eV (47% of the mean size) in rev-vdW-DF2, 1.59 (47%) in r²SCAN+rVV10, 1.94 (57%) in optB88-vdW and 1.76 (52%) in RPBE. Every one was too far uphill in every method, so the methods' spread doesn't show this error. VASP repeated three of them in all but RPBE, and was a further 0.05 to 0.36 eV uphill (2% to 13% of the error). In rev-vdW-DF2, 93 differences between them of over 0.3 eV (5.1 on average) were 15% off, and 95% had the right sign. So rev-vdW-DF2 missed our pass mark (0.5 eV and 15%). For 3 that burn two precursors' ligands, the mean absolute error was 5.53 eV (8.9% of the mean size) in rev-vdW-DF2, 4.46 (7.1%) in r²SCAN+rVV10, 5.67 (9.1%) in optB88-vdW and 4.88 (7.8%) in RPBE. So rev-vdW-DF2 missed our pass mark (the same).", "Against 15 barriers of small molecules on Ru, Rh, Ir and NiAl, derived from measurements (three are those of functionals that match molecular beams, one of them RPBE), the mean absolute error was 0.41 eV (46% of the mean size) in rev-vdW-DF2, 0.50 (55%) in r²SCAN+rVV10, 0.35 (39%) in optB88-vdW and 0.16 (18%) in RPBE. On average rev-vdW-DF2 put the 7 from the gas 0.56 eV (77%) too low, the 5 splittings on the surface 0.29 eV (31%) too low and the 3 recombinations 0.28 eV (22%) too high. In rev-vdW-DF2, 29 differences between them of over 0.2 eV (0.87 on average) were 58% off, and 86% had the right sign. So rev-vdW-DF2 missed our pass mark (0.2 eV and 25%, with differences under 50% off and 85% right in sign). RPBE met it. Trends between faces are barely tested. No measured case had a halogen, a precursor or a large ligand, or was on Mo or a silicide.", "Against 9 binding energies of H, O and small molecules on Ru, Rh and Ir, derived from measurements, the mean absolute error was 0.33 eV (29% of the mean size) in rev-vdW-DF2, 0.49 (43%) in r²SCAN+rVV10, 0.33 (29%) in optB88-vdW and 0.29 (25%) in RPBE. In rev-vdW-DF2, all of them were too strong. RPBE's error is mostly that of NH₃ and two alkanes, which it binds too weakly or not at all. In rev-vdW-DF2, 7 differences between them of over 0.2 eV (0.61 on average) were 25% off, and 100% had the right sign. So rev-vdW-DF2 missed our pass mark (0.2 eV and 25%, with differences under 50% off and 85% right in sign). Trends between faces are barely tested. No measured case had a halogen, a precursor or a large ligand, or was on Mo or a compound."], "this_network": {"fragments": 34, "steps": {"with a saddle": 28, "with no saddle on their lowest proposed path": 4, "with an estimated top": 3, "dropped, since a fragment of theirs falls apart by itself": 1}, "layers": 9}, "how_steps_are_given": "Each functional's list is the reaction energy and the barrier (electronic, in eV), and log10 of the rate constant per second at 200, 300 and 400 °C. All are for the bare face, and count from reactants that lie apart, so crowding changes them. A rate is the constant times each reactant's coverage, and a landing's is for one site at its dose's pressure. The bonds and the prefactor are rev-vdW-DF2's, and the prefactor goes with the electronic barrier at 300 °C. The lists of fastest steps rank only scissions, chosen transfers and desorption, and not additions or most other reverse steps, which may be faster.", "cycle": {"simulation": "rev-vdW-DF2's at 400 °C", "outcome": "no growth of MoSi2", "route": "A closed route for one unit of film, which doesn't run at any useful rate. It's pieced together from the commonest steps in any of that simulation's cycles, with a preference for taking up a co-reactant and for ordinary by-products.", "net": {"reaction": "Mo(PF3)6(g) + 2 SiH4(g) → MoSi2(s) + 6 PF3(g) + 4 H2(g)", "electronic energy, and free energy at 200, 300 and 400 °C with each gas at 1 bar, in eV": {"rev-vdW-DF2": [1.24, -4.2, -5.22, -6.23], "r²SCAN+rVV10": [2.53, -2.91, -3.93, -4.95], "optB88-vdW": [1.78, -3.66, -4.68, -5.7], "RPBE": [0.45, -4.99, -6.01, -7.03]}, "agreement": "The functionals agree on the sign at 300 °C, where they differ by up to 2.08 eV, or 42% of its mean size.", "by_other_methods": {"about": "Enthalpy at 298 K, partly from measurement. The gases and the solid's free atoms are in each method, in Gaussians, with rev-vdW-DF2's vibrations. The atoms condense by their elements' measured enthalpies of sublimation (CRC Handbook, 2000), and a compound forms from its elements in rev-vdW-DF2. It has no spin–orbit coupling, whose lowering of a heavy atom would put deposition further downhill. No rate or simulation uses it. Against the tabulated enthalpies of 12 reductions of gaseous halides and oxides by H₂, the mean absolute error was 0.46 eV (20% of the mean size) in ωB97M-V, 0.55 (23%) in ωB97M(2) and 0.35 (15%) in CCSD(T). So ωB97M-V missed our pass mark (0.5 eV and 15%). On the 26 reactions by which the slabs' methods were checked, the mean absolute error was 0.72 eV (21% of the mean size) in ωB97M-V, 0.85 (25%) in ωB97M(2) and 0.32 (9.4%) in CCSD(T). On the 3 that burn ligands, the mean absolute error was 1.68 eV (2.7% of the mean size) in ωB97M-V, 1.68 (2.7%) in ωB97M(2) and 0.32 (2.1%) in CCSD(T) (on the 1 that gave a value). No scored case had Rh or Ir.", "enthalpy_at_25_°C_eV": {"ωB97M-V": 0.51, "ωB97M(2)": 1.22}}}, "doses": [{"dose": "Mo(PF3)6", "sum": "Mo(PF3)6(g) + 2 Si* → MoSi2(s) + 6 PF3(g)", "steps": [{"step": "Mo(PF3)6(g) → Mo(PF3)6*", "rev-vdW-DF2": [-0.57, 0.0, 3.5, 3.4, 2.9], "r²SCAN+rVV10": [-0.77, 0.0, 3.5, 3.5, 3.4], "optB88-vdW": [-0.79, 0.0, 3.5, 3.5, 3.4], "RPBE": [0.43, 0.43, -6.4, -5.4, -4.6]}, {"step": "Mo(PF3)6* → Mo(PF3)5* + PF3*", "note": "Its top isn't a converged saddle, but is held where a learned potential's was.", "rev-vdW-DF2": [-1.54, 1.24, 0.4, 2.6, 4.2], "r²SCAN+rVV10": [-1.57, 1.41, -1.4, 1.1, 2.9], "optB88-vdW": [-1.5, 1.15, 1.3, 3.4, 4.9], "RPBE": [-0.16, 1.6, -3.4, -0.5, 1.5], "log10_prefactor": 13.5}, {"step": "Mo(PF3)5* → Mo(PF3)4* + PF3*", "note": "Its top isn't a converged saddle, but is held where a learned potential's was.", "rev-vdW-DF2": [-2.15, 0.1, 11.7, 11.8, 11.9], "r²SCAN+rVV10": [-2.23, 0.22, 10.3, 10.7, 10.9], "optB88-vdW": [-1.95, 0.16, 11.0, 11.3, 11.4], "RPBE": [-1.95, 0.47, 7.7, 8.5, 9.1], "log10_prefactor": 12.6}, {"step": "Mo(PF3)4* → Mo(PF3)3* + PF3*", "note": "Its lowest proposed path had no saddle. Any further barrier is the height of a pose on that path over the lowest one.", "rev-vdW-DF2": [-1.22, 0.32, 10.5, 11.2, 11.6], "r²SCAN+rVV10": [-1.09, 0.37, 10.0, 10.7, 11.2], "optB88-vdW": [-1.18, 0.33, 10.4, 11.0, 11.5], "RPBE": [-1.37, 0.43, 9.2, 10.1, 10.7], "log10_prefactor": 13.9}, {"step": "Mo(PF3)3* → Mo(PF3)2* + PF3*", "note": "Its lowest proposed path only rose, with no saddle, so the barrier is a lower bound for that path.", "rev-vdW-DF2": [0.14, 0.14, 11.5, 11.7, 11.8], "r²SCAN+rVV10": [0.24, 0.24, 10.9, 11.5, 11.7], "optB88-vdW": [0.12, 0.13, 11.3, 11.5, 11.7], "RPBE": [-0.04, 0.03, 12.4, 12.5, 12.5], "log10_prefactor": 13.0}, {"step": "Mo(PF3)2* → Mo(PF3)* + PF3*", "note": "Its lowest proposed path had no saddle. Any further barrier is the height of a pose on that path over the lowest one.", "rev-vdW-DF2": [-0.29, 0.13, 11.9, 12.2, 12.4], "r²SCAN+rVV10": [-0.28, 0.15, 11.7, 12.0, 12.3], "optB88-vdW": [-0.21, 0.17, 11.5, 11.9, 12.2], "RPBE": [-0.21, 0.08, 12.4, 12.7, 12.8], "log10_prefactor": 13.3}, {"step": "Mo(PF3)* → Mo* + PF3*", "rev-vdW-DF2": [0.06, 0.19, 10.5, 10.9, 11.1], "r²SCAN+rVV10": [0.13, 0.18, 10.6, 11.0, 11.2], "optB88-vdW": [0.05, 0.18, 10.6, 10.9, 11.2], "RPBE": [-0.02, 0.07, 11.8, 11.9, 12.0], "bonds_at_the_saddle": "Mo–F 3.83 Å", "log10_prefactor": 12.5}, {"step": "PF3* → PF3(g)", "times": "6", "rev-vdW-DF2": [1.75, 1.75, -1.3, 1.8, 3.9], "r²SCAN+rVV10": [2.0, 2.0, -3.9, -0.4, 2.1], "optB88-vdW": [1.74, 1.74, -1.1, 1.9, 4.0], "RPBE": [1.16, 1.16, 5.1, 7.0, 8.4], "log10_prefactor": 17.2}, {"step": "Mo* → Mo(s)", "reaction_energy_eV": {"rev-vdW-DF2": -1.89, "r²SCAN+rVV10": -2.04, "optB88-vdW": -1.8, "RPBE": -1.8}}, {"step": "1/2 Mo(s) + Si* → 1/2 MoSi2(s)", "times": "2", "reaction_energy_eV": {"rev-vdW-DF2": -0.36, "r²SCAN+rVV10": -0.43, "optB88-vdW": -0.25, "RPBE": -0.44}}]}, {"dose": "SiH4", "sum": "2 SiH4(g) → 4 H2(g) + 2 Si*", "steps": [{"step": "SiH4(g) → SiH4*", "times": "2", "rev-vdW-DF2": [-1.29, 0.0, 5.2, 5.1, 5.1], "r²SCAN+rVV10": [-1.41, 0.0, 5.2, 5.1, 5.1], "optB88-vdW": [-1.13, 0.0, 5.2, 5.1, 5.1], "RPBE": [-0.62, 0.0, 5.2, 5.1, 5.1]}, {"step": "SiH4* → SiH3* + H*", "times": "2", "rev-vdW-DF2": [0.03, 0.03, 12.8, 12.9, 12.9], "r²SCAN+rVV10": [0.13, 0.13, 11.9, 12.3, 12.5], "optB88-vdW": [-0.03, 0.02, 12.8, 12.9, 12.9], "RPBE": [0.02, 0.03, 12.7, 12.8, 12.8], "bonds_at_the_saddle": "Si–H 2.40 Å", "log10_prefactor": 13.1}, {"step": "SiH3* → SiH2* + H*", "times": "2", "rev-vdW-DF2": [-0.27, 0.22, 11.5, 11.8, 12.1], "r²SCAN+rVV10": [-0.34, 0.22, 11.4, 11.8, 12.0], "optB88-vdW": [-0.21, 0.26, 11.0, 11.4, 11.7], "RPBE": [-0.18, 0.23, 11.3, 11.7, 12.0], "bonds_at_the_saddle": "Si–H 2.51 Å", "log10_prefactor": 13.7}, {"step": "SiH2* → SiH* + H*", "times": "2", "note": "Its top isn't a converged saddle, but is held where a learned potential's was.", "rev-vdW-DF2": [0.09, 0.1, 12.3, 12.4, 12.5], "r²SCAN+rVV10": [0.13, 0.13, 12.1, 12.3, 12.4], "optB88-vdW": [0.07, 0.11, 12.2, 12.3, 12.5], "RPBE": [0.11, 0.11, 12.2, 12.4, 12.5], "log10_prefactor": 13.3}, {"step": "SiH* → Si* + H*", "times": "2", "rev-vdW-DF2": [-0.04, 0.19, 11.4, 11.7, 11.9], "r²SCAN+rVV10": [0.05, 0.3, 10.2, 10.7, 11.0], "optB88-vdW": [-0.04, 0.2, 11.3, 11.6, 11.8], "RPBE": [0.06, 0.26, 10.6, 11.1, 11.3], "bonds_at_the_saddle": "Si–H 2.08 Å", "log10_prefactor": 13.3}, {"step": "2 H* → H2*", "times": "4", "rev-vdW-DF2": [-0.14, 0.15, 11.0, 11.3, 11.5], "r²SCAN+rVV10": [-0.21, 0.1, 11.5, 11.7, 11.8], "optB88-vdW": [-0.1, 0.22, 10.3, 10.7, 11.0], "RPBE": [-0.2, 0.11, 11.4, 11.6, 11.8], "bonds_at_the_saddle": "H–H 1.38 Å", "log10_prefactor": 12.6}, {"step": "H2* → H2(g)", "times": "4", "rev-vdW-DF2": [0.61, 0.61, 8.6, 9.6, 10.3], "r²SCAN+rVV10": [0.69, 0.69, 7.7, 8.9, 9.7], "optB88-vdW": [0.55, 0.55, 9.3, 10.1, 10.7], "RPBE": [0.38, 0.38, 11.1, 11.6, 12.0], "log10_prefactor": 15.0}]}]}, "competing_reactions": {"fastest_steps_of_each_reactant_and_ligand": {"Mo(PF3)6*": [{"step": "Mo(PF3)6* → Mo(PF3)6(g)", "rev-vdW-DF2": [0.57, 0.57, 12.3, 13.1, 13.1], "r²SCAN+rVV10": [0.77, 0.77, 10.1, 11.3, 12.2], "optB88-vdW": [0.79, 0.79, 9.9, 11.1, 12.0], "RPBE": [-0.43, 0.0, 13.0, 13.1, 13.1], "log10_prefactor": 18.1}, {"step": "Mo(PF3)6* → Mo(PF3)5* + PF3*", "values": "as above"}], "SiH4*": [{"step": "SiH4* → SiH3* + H*", "values": "as above"}, {"step": "SiH4* → SiH4(g)", "rev-vdW-DF2": [1.29, 1.29, 1.9, 4.3, 5.9], "r²SCAN+rVV10": [1.41, 1.41, 0.6, 3.2, 5.0], "optB88-vdW": [1.13, 1.13, 3.5, 5.6, 7.1], "RPBE": [0.62, 0.62, 9.0, 10.2, 10.9], "log10_prefactor": 15.6}], "PF3*": [{"step": "PF3* → PF2* + F*", "rev-vdW-DF2": [0.25, 0.76, 4.6, 6.0, 6.9], "r²SCAN+rVV10": [0.36, 0.87, 3.4, 5.0, 6.1], "optB88-vdW": [0.22, 0.76, 4.6, 6.0, 6.9], "RPBE": [0.31, 0.87, 3.5, 5.0, 6.2], "bonds_at_the_saddle": "P–F 2.05 Å", "log10_prefactor": 12.7}, {"step": "PF3* → PF3(g)", "values": "as above"}]}, "the_precursor_alone": {"about": "One dose and purge of the precursor on the clean face at 400 °C, in rev-vdW-DF2's simulation.", "gases_given_off_less_taken_up_per_nm2": {}, "left_on_each_nm2": {"Si*": 1.1}}, "by_thermodynamics": {"about": "Each reactant's most favourable overall reaction by itself or with the film, whatever its rate, among the calculated solids and this network's gases, by rev-vdW-DF2's free energy at 300 °C.", "Mo(PF3)6": {"reaction": "9/4 MoSi2(s) + Mo(PF3)6(g) → 11/4 MoP2(s) + 1/2 MoP(s) + 9/2 SiF4(g)", "electronic energy, and free energy at 200, 300 and 400 °C with each gas at 1 bar, in eV": {"rev-vdW-DF2": [-14.17, -16.69, -17.16, -17.63], "r²SCAN+rVV10": [-14.27, -16.79, -17.26, -17.73], "optB88-vdW": [-14.75, -17.27, -17.74, -18.21], "RPBE": [-13.53, -16.05, -16.52, -16.99]}, "agreement": "The functionals agree on the sign at 300 °C, where they differ by up to 1.22 eV, or 7% of its mean size."}, "SiH4": {"reaction": "SiH4(g) → Si(s) + 2 H2(g)", "electronic energy, and free energy at 200, 300 and 400 °C with each gas at 1 bar, in eV": {"rev-vdW-DF2": [-0.24, -0.74, -0.84, -0.94], "r²SCAN+rVV10": [-0.18, -0.69, -0.78, -0.88], "optB88-vdW": [-0.2, -0.7, -0.8, -0.9], "RPBE": [0.0, -0.51, -0.6, -0.7]}, "agreement": "The functionals agree on the sign at 300 °C, where they differ by up to 0.24 eV, or 32% of its mean size."}}, "decomposition_in_the_gas": {"method": "Single points in Gaussian bases in our DFT code, on PBE0-D3(BJ) structures, for the single steps that a search with the learned potential OrbMol-v2 found likeliest. Saddles have transition-state theory's rates, and bonds that break without one a ceiling, from rejoining at every collision. The rates are for 10 Pa of the vapour in 100 Pa of N2, and are forward ones alone, so less is lost where the products rejoin. Surfaces, chains and routes of several steps aren't counted, and can be far faster. Against 5 measured rates of silanes' and aluminium alkyls' eliminations at high pressure, the rates were off by a mean factor of 18.1 in ωB97M-V, 19.8 in PBE0-D3(BJ) and 86.0 in r²SCAN-D4. As free-energy barriers, in ωB97M-V, 8 differences between them of over 0.2 eV (0.68 on average) were 29% off, and 100% had the right sign. So ωB97M-V missed our pass mark (tenfold, with differences under 50% off and 85% right in sign). No transition metal's rate was checked, nor the slowing at low pressure. These rates aren't in the simulation.", "Mo(PF3)6": {"fastest_at_400_°C": "Mo(PF3)6 → Mo(PF3)5 + PF3", "log10 of a ceiling on the calculated channels' forward rate per second at 200, 300 and 400 °C": {"ωB97M-V": [0.9, 4.5, 6.5], "PBE0-D3(BJ)": [0.1, 3.7, 6.2], "r²SCAN-D4": [0.7, 4.3, 6.5], "ωB97M(2)": [-0.1, 3.6, 6.1]}}, "SiH4": {"fastest_at_400_°C": "SiH4 → SiH2 + H2", "doubts": ["This molecule is one of the check's. At 837 °C and high pressure, ωB97M-V's rate for single molecules is 7.4 times too slow."], "log10 of the calculated channels' forward rate per second at 200, 300 and 400 °C": {"ωB97M-V": [-13.9, -9.4, -6.3], "PBE0-D3(BJ)": [-14.8, -10.2, -6.9], "r²SCAN-D4": [-15.2, -10.5, -7.2], "ωB97M(2)": [-14.9, -10.2, -7.0], "CCSD(T)": [-14.4, -9.8, -6.7]}}}}, "simulated_growth": {"about": "Simulated every 25 °C. Growth is the metal's atoms a nm² in the last cycle, and counts from 0.15. It's unlimited, as in chemical vapour deposition, if it's over 30 or if a dose of the precursor by itself still deposits over a quarter as much after 200 to 1,900 s of it, on the shared steps, which lack any traps or routes that this cycle's add. That deposit may then still be changing, by tenfold or more. What one reactant deposits otherwise is named at about that share, and etching is a net loss of the metal. Such rates assume an endless supply of gas. Self-limited growth needn't be saturated, since the cycle may clear the residues that stop a reactant by itself. A window is where growth is self-limited, the metal's share of the deposit is within 9 at.% of the film's, the precursor doesn't go on depositing with its residues, and no foreign solid is named. One is named only if it's favoured at the end of every dose (in unlimited growth, of the precursor's), among the elements and the incomplete set of compounds, nearly all binary, that were calculated. The face also has to hold over one atom a nm² of each of its foreign elements, even if only in whole ligands, so a solid may be favoured within a window too. Of several, the one that gains most for each of its atoms is named, though another may be more stable. All four functionals put every checked deposition from a halide, a carbonyl or RuO4 too far uphill, by about half of its enthalpy's mean size, so a lack of growth, or etching, may be false even where they agree.", "rev-vdW-DF2": {"outcomes": {"50 to 650 °C": "no growth of MoSi2"}, "°C": [100, 150, 200, 250, 300, 350, 400], "Mo in a cycle": [0, 0, 0, 0, 0, 0, 0], "Si in a cycle": [0, 0, 0, 0, 0, 0, 0], "Mo from the precursor alone": [0, 0, 0, 0, 0, 0, 0], "at_400_°C_where_the_cycles_give_no_growth": {"left_on_each_nm2": {"Si*": 16}, "most_limiting_step": "Mo(PF3)6* → Mo(PF3)5* + PF3*, in the dose and purge of Mo(PF3)6. Its barrier on the bare face is 1.24 eV. Made ten times faster both ways, it raises the growth a few cycles later from 2.6e-05 to 0.00026, the most of 19 tried that pile up no residue. Over the last 20 of 200 more cycles the mean growth is 0.00022 with that haste, and 2.5e-05 without."}}, "r²SCAN+rVV10": {"outcomes": {"50 to 650 °C": "no growth of MoSi2"}, "°C": [100, 150, 200, 250, 300, 350, 400], "Mo in a cycle": [0, 0, 0, 0, 0, 0, 0], "Si in a cycle": [0, 0, 0, 0, 0, 0, 0], "Mo from the precursor alone": [0, 0, 0, 0, 0, 0, 0], "at_400_°C_where_the_cycles_give_no_growth": {"left_on_each_nm2": {"Si*": 16}, "most_limiting_step": "Mo(PF3)6* → Mo(PF3)5* + PF3*, in the dose and purge of Mo(PF3)6. Its barrier on the bare face is 1.41 eV. Made ten times faster both ways, it raises the growth a few cycles later from 4.7e-05 to 0.00046, the most of 18 tried that pile up no residue. Over the last 20 of 200 more cycles the mean growth is 0.00036 with that haste, and 4.6e-05 without."}}, "optB88-vdW": {"outcomes": {"50 to 650 °C": "no growth of MoSi2"}, "°C": [100, 150, 200, 250, 300, 350, 400], "Mo in a cycle": [0, 0, 0, 0, 0, 0, 0], "Si in a cycle": [0, 0, 0, 0, 0, 0, 0], "Mo from the precursor alone": [0, 0, 0, 0, 0, 0, 0], "at_400_°C_where_the_cycles_give_no_growth": {"left_on_each_nm2": {"Si*": 15, "P*": 0.9}, "most_limiting_step": "The face is still slowly filling with P, of which the doses remove less than they bring."}}, "RPBE": {"outcomes": {"50 to 650 °C": "no growth of MoSi2"}, "°C": [100, 150, 200, 250, 300, 350, 400], "Mo in a cycle": [0, 0, 0, 0, 0, 0, 0], "Si in a cycle": [0, 0, 0, 0, 0, 0, 0], "Mo from the precursor alone": [0, 0, 0, 0, 0, 0, 0], "at_400_°C_where_the_cycles_give_no_growth": {"left_on_each_nm2": {"Si*": 14}}}, "rev-vdW-DF2, if every adsorbate crowds every other": {"50 to 650 °C": "no growth of MoSi2"}}, "one_simulated_cycle": {"about": "Cycle 100 of rev-vdW-DF2's simulation at 400 °C, on each nm². Only the largest amounts are given.", "doses": [{"dose": "Mo(PF3)6", "gases_given_off_less_taken_up": {}, "left_after_its_purge": {"Si*": 16}, "change_in_solids": {}}, {"dose": "SiH4", "gases_given_off_less_taken_up": {}, "left_after_its_purge": {"Si*": 16}, "change_in_solids": {}}]}, "simulated_window_up_to_400_°C": {"rev-vdW-DF2": "none", "r²SCAN+rVV10": "none", "optB88-vdW": "none", "RPBE": "none", "agreement": "No functional has one.", "rev-vdW-DF2, if every adsorbate crowds every other": "none"}}